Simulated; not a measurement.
{"series": "Ions by the loss of I from SiI2X2, in the gas", "what_changes": "the ligand X", "about": "These values are gathered from the members' own records, and the series may have further members that aren't given here. A pair of members is compared in the methods that have both. The methods disagree on it if two put it in opposite orders, each by more than any stated margin, and it's otherwise too close to tell if one is within that margin. Signs are counted likewise. A percentage is null where the mean size is within the margin. Agreement between methods doesn't show that they're right.", "quantities": [{"quantity": "the threshold at 0 K of dissociative attachment, with the electron on what is lost, in eV", "methods_and_checks": ["A threshold is the least energy that an electron has to bring for the parts at rest, with no barrier or resonance calculated, and a negative one means that the step gives out energy. Single points in PySCF, in a triple-zeta basis with diffuse functions (quadruple zeta for CCSD(T)), on ωB97X-D3(BJ) structures, with a shared spin–orbit shift and, unless the value is vertical, zero-point energy. A member may never have been made. Each ion has the lowest form that any start reached. Other isomers weren't searched for, and may lie lower. Thresholds of attachment aren't checked against measurements."], "members": [{"member": "e⁻ + SiH2I2 → SiH2I + I⁻ (X = H)", "ωB97M-V": 0.12, "PBE0-D3(BJ)": 0.08, "r²SCAN-D4": -0.04, "B2GP-PLYP-D3(BJ)": 0.13, "CCSD(T)": 0.07}, {"member": "e⁻ + SiMe2I2 → SiMe2I + I⁻ (X = Me)", "ωB97M-V": 0.37, "PBE0-D3(BJ)": 0.29, "r²SCAN-D4": 0.17, "B2GP-PLYP-D3(BJ)": 0.37, "CCSD(T)": 0.3}, {"member": "e⁻ + SiF2I2 → SiF2I + I⁻ (X = F)", "ωB97M-V": 0.23, "PBE0-D3(BJ)": 0.17, "r²SCAN-D4": 0.08, "B2GP-PLYP-D3(BJ)": 0.23, "CCSD(T)": 0.2}, {"member": "e⁻ + SiCl2I2 → SiCl2I + I⁻ (X = Cl)", "ωB97M-V": 0.04, "PBE0-D3(BJ)": -0.02, "r²SCAN-D4": -0.15, "B2GP-PLYP-D3(BJ)": 0.06, "CCSD(T)": 0.01}, {"member": "e⁻ + SiBr2I2 → SiBr2I + I⁻ (X = Br)", "ωB97M-V": -0.04, "PBE0-D3(BJ)": -0.1, "r²SCAN-D4": -0.24, "B2GP-PLYP-D3(BJ)": -0.02, "CCSD(T)": -0.08}], "agreement": {"margin": 0.05, "all methods": {"on_each_member's_sign": {"agree": 2, "disagree": 1, "too_close_to_tell": 2}, "on_each_pair's_order": {"agree": 10, "disagree": 0}}, "PBE0-D3(BJ) against ωB97M-V": {"on_each_member's_sign": {"agree": 3, "disagree": 0, "too_close_to_tell": 2}, "on_each_pair's_order": {"agree": 10, "disagree": 0}, "mean_difference": -0.06, "mean_absolute_difference_as_percent_of_the_mean_size": 37.5, "mean_absolute_difference_in_changes_between_members_as_percent_of_their_mean_size": 7.9}, "r²SCAN-D4 against ωB97M-V": {"on_each_member's_sign": {"agree": 2, "disagree": 0, "too_close_to_tell": 3}, "on_each_pair's_order": {"agree": 10, "disagree": 0}, "mean_difference": -0.18, "mean_absolute_difference_as_percent_of_the_mean_size": 112.5, "mean_absolute_difference_in_changes_between_members_as_percent_of_their_mean_size": 13.9}, "B2GP-PLYP-D3(BJ) against ωB97M-V": {"on_each_member's_sign": {"agree": 3, "disagree": 0, "too_close_to_tell": 2}, "on_each_pair's_order": {"agree": 10, "disagree": 0}, "mean_difference": 0.01, "mean_absolute_difference_as_percent_of_the_mean_size": 6.2, "mean_absolute_difference_in_changes_between_members_as_percent_of_their_mean_size": 5.9}, "CCSD(T) against ωB97M-V": {"on_each_member's_sign": {"agree": 3, "disagree": 0, "too_close_to_tell": 2}, "on_each_pair's_order": {"agree": 10, "disagree": 0}, "mean_difference": -0.044, "mean_absolute_difference_as_percent_of_the_mean_size": 27.5, "mean_absolute_difference_in_changes_between_members_as_percent_of_their_mean_size": 9.9}}}, {"quantity": "the threshold at 0 K of dissociative ionisation, in eV", "methods_and_checks": ["A threshold is the least energy that an electron has to bring for the parts at rest, with no barrier or resonance calculated, and a negative one means that the step gives out energy. Single points in PySCF, in a triple-zeta basis with diffuse functions (quadruple zeta for CCSD(T)), on ωB97X-D3(BJ) structures, with a shared spin–orbit shift and, unless the value is vertical, zero-point energy. A member may never have been made. Each ion has the lowest form that any start reached. Other isomers weren't searched for, and may lie lower. The check that follows covers only the members that are marked as within it. On 16 measured thresholds of dissociative ionisation (of halomethanes, three hydrides and three carbonyls), ωB97M-V is off by a mean of 0.25 eV (2.1%), which passes the limit of 3% that was set beforehand, as do its trends."], "members": [{"member": "e⁻ + SiH2I2 → SiH2I⁺ + I + 2 e⁻ (X = H)", "ωB97M-V": 10.61, "PBE0-D3(BJ)": 10.78, "r²SCAN-D4": 10.76, "B2GP-PLYP-D3(BJ)": 10.62, "CCSD(T)": 10.62}, {"member": "e⁻ + SiMe2I2 → SiMe2I⁺ + I + 2 e⁻ (X = Me)", "ωB97M-V": 9.81, "PBE0-D3(BJ)": 9.93, "r²SCAN-D4": 9.89, "B2GP-PLYP-D3(BJ)": 9.86, "CCSD(T)": 9.88}, {"member": "e⁻ + SiF2I2 → SiF2I⁺ + I + 2 e⁻ (X = F)", "ωB97M-V": 11.21, "PBE0-D3(BJ)": 11.37, "r²SCAN-D4": 11.34, "B2GP-PLYP-D3(BJ)": 11.24, "CCSD(T)": 11.21}, {"member": "e⁻ + SiCl2I2 → SiCl2I⁺ + I + 2 e⁻ (X = Cl)", "ωB97M-V": 10.5, "PBE0-D3(BJ)": 10.64, "r²SCAN-D4": 10.56, "B2GP-PLYP-D3(BJ)": 10.54, "CCSD(T)": 10.52}, {"member": "e⁻ + SiBr2I2 → SiBr2I⁺ + I + 2 e⁻ (X = Br)", "ωB97M-V": 10.3, "PBE0-D3(BJ)": 10.41, "r²SCAN-D4": 10.32, "B2GP-PLYP-D3(BJ)": 10.31, "CCSD(T)": 10.29}], "agreement": {"margin": 0.05, "all methods": {"on_each_member's_sign": {"agree": 5, "disagree": 0}, "on_each_pair's_order": {"agree": 10, "disagree": 0}}, "PBE0-D3(BJ) against ωB97M-V": {"on_each_member's_sign": {"agree": 5, "disagree": 0}, "on_each_pair's_order": {"agree": 10, "disagree": 0}, "mean_difference": 0.14, "mean_absolute_difference_as_percent_of_the_mean_size": 1.3, "mean_absolute_difference_in_changes_between_members_as_percent_of_their_mean_size": 5.1}, "r²SCAN-D4 against ωB97M-V": {"on_each_member's_sign": {"agree": 5, "disagree": 0}, "on_each_pair's_order": {"agree": 10, "disagree": 0}, "mean_difference": 0.088, "mean_absolute_difference_as_percent_of_the_mean_size": 0.8, "mean_absolute_difference_in_changes_between_members_as_percent_of_their_mean_size": 10.6}, "B2GP-PLYP-D3(BJ) against ωB97M-V": {"on_each_member's_sign": {"agree": 5, "disagree": 0}, "on_each_pair's_order": {"agree": 10, "disagree": 0}, "mean_difference": 0.028, "mean_absolute_difference_as_percent_of_the_mean_size": 0.3, "mean_absolute_difference_in_changes_between_members_as_percent_of_their_mean_size": 3.5}, "CCSD(T) against ωB97M-V": {"on_each_member's_sign": {"agree": 5, "disagree": 0}, "on_each_pair's_order": {"agree": 10, "disagree": 0}, "mean_difference": 0.018, "mean_absolute_difference_as_percent_of_the_mean_size": 0.2, "mean_absolute_difference_in_changes_between_members_as_percent_of_their_mean_size": 5.8}}}, {"quantity": "the threshold at 0 K of dissociative attachment, with the electron on what remains, in eV", "methods_and_checks": ["A threshold is the least energy that an electron has to bring for the parts at rest, with no barrier or resonance calculated, and a negative one means that the step gives out energy. Single points in PySCF, in a triple-zeta basis with diffuse functions (quadruple zeta for CCSD(T)), on ωB97X-D3(BJ) structures, with a shared spin–orbit shift and, unless the value is vertical, zero-point energy. A member may never have been made. Each ion has the lowest form that any start reached. Other isomers weren't searched for, and may lie lower. Thresholds of attachment aren't checked against measurements."], "members": [{"member": "e⁻ + SiH2I2 → SiH2I⁻ + I (X = H)", "ωB97M-V": 0.78, "PBE0-D3(BJ)": 0.97, "r²SCAN-D4": 0.95, "B2GP-PLYP-D3(BJ)": 0.98, "CCSD(T)": 0.82}, {"member": "e⁻ + SiMe2I2 → SiMe2I⁻ + I (X = Me)", "ωB97M-V": 1.39, "PBE0-D3(BJ)": 1.6, "r²SCAN-D4": 1.57, "B2GP-PLYP-D3(BJ)": 1.55, "CCSD(T)": 1.37}, {"member": "e⁻ + SiF2I2 → SiF2I⁻ + I (X = F)", "ωB97M-V": 0.15, "PBE0-D3(BJ)": 0.38, "r²SCAN-D4": 0.42, "B2GP-PLYP-D3(BJ)": 0.35, "CCSD(T)": 0.27}, {"member": "e⁻ + SiCl2I2 → SiCl2I⁻ + I (X = Cl)", "ωB97M-V": -0.2, "PBE0-D3(BJ)": 0.02, "r²SCAN-D4": 0.01, "B2GP-PLYP-D3(BJ)": -0.01, "CCSD(T)": -0.11}, {"member": "e⁻ + SiBr2I2 → SiBr2I⁻ + I (X = Br)", "ωB97M-V": -0.38, "PBE0-D3(BJ)": -0.17, "r²SCAN-D4": -0.19, "B2GP-PLYP-D3(BJ)": -0.2, "CCSD(T)": -0.32}], "agreement": {"margin": 0.05, "all methods": {"on_each_member's_sign": {"agree": 4, "disagree": 0, "too_close_to_tell": 1}, "on_each_pair's_order": {"agree": 10, "disagree": 0}}, "PBE0-D3(BJ) against ωB97M-V": {"on_each_member's_sign": {"agree": 4, "disagree": 0, "too_close_to_tell": 1}, "on_each_pair's_order": {"agree": 10, "disagree": 0}, "mean_difference": 0.212, "mean_absolute_difference_as_percent_of_the_mean_size": 36.6, "mean_absolute_difference_in_changes_between_members_as_percent_of_their_mean_size": 2.0}, "r²SCAN-D4 against ωB97M-V": {"on_each_member's_sign": {"agree": 4, "disagree": 0, "too_close_to_tell": 1}, "on_each_pair's_order": {"agree": 10, "disagree": 0}, "mean_difference": 0.204, "mean_absolute_difference_as_percent_of_the_mean_size": 35.2, "mean_absolute_difference_in_changes_between_members_as_percent_of_their_mean_size": 5.1}, "B2GP-PLYP-D3(BJ) against ωB97M-V": {"on_each_member's_sign": {"agree": 4, "disagree": 0, "too_close_to_tell": 1}, "on_each_pair's_order": {"agree": 10, "disagree": 0}, "mean_difference": 0.186, "mean_absolute_difference_as_percent_of_the_mean_size": 32.1, "mean_absolute_difference_in_changes_between_members_as_percent_of_their_mean_size": 2.2}, "CCSD(T) against ωB97M-V": {"on_each_member's_sign": {"agree": 5, "disagree": 0}, "on_each_pair's_order": {"agree": 10, "disagree": 0}, "mean_difference": 0.058, "mean_absolute_difference_as_percent_of_the_mean_size": 11.4, "mean_absolute_difference_in_changes_between_members_as_percent_of_their_mean_size": 7.3}}}]}